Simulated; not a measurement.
{"series": "Selective deposition: a molecule's loss from a layer of EtSH [ethanethiol] on bare Cu(111), by each co-reactant", "what_changes": "the co-reactant", "about": "These values are gathered from the members' own records, and the series may have further members that aren't given here. A pair of members is compared in the methods that have both. The methods disagree on it if two put it in opposite orders, each by more than any stated margin, and it's otherwise too close to tell if one is within that margin. Signs are counted likewise. A percentage is null where the mean size is within the margin. Agreement between methods doesn't show that they're right.", "quantities": [{"quantity": "the energy of the fastest reaction's top, from the reactants, in eV", "methods_and_checks": ["Each member is the first loss from one small, full layer, of a molecule from its better-held half (or of the nearest pairs, for a disulfide). A molecule's going back as it came is left out of the losses by heat. Which sorts were searched depends on what lies near those molecules, such as a proton of the face's, so a difference between members may be their packings' doing. A lower path, or another reaction altogether, may exist. Plane-wave PAW DFT on slabs in the DFT code. Learned potentials proposed the structures, r²SCAN+rVV10 converged them, and any other method is a single point on those. Energies have no zero-point terms. The fastest of the searched reactions is taken for each member, by transition-state theory at 250 °C and 10 Pa, so its sort can change along the series. No rate can exceed the gas's collisions with a site. A star marks what is bound to the surface, and an amorphous face is one small patch, whose sites may not be typical. A product can fall back until its by-product leaves, or until a further step uses it up, which is assumed to take a second. An H atom that splits off an arriving molecule on a metal is assumed not to return. This method's transition states missed our check against measurements: r²SCAN+rVV10 put 18 of 19, mostly of small molecules on silicon and metals, lower against the gas than experiments do, and was off by 0.38 eV on average (76% of their mean size, or 3.7 decades in a rate at 250 °C), and rev-vdW-DF2 by 0.30 eV (59%). A second check judged r²SCAN+rVV10's mean errors by pass marks that we fixed beforehand. Its measurements are mostly of small molecules, and its desorptions mostly of weakly bound ones, near 200 K. The 55 free-energy barriers to desorption from metals were 22% off, mostly too high, which passes, but is no better than guessing one value for all (rev-vdW-DF2 was 30% off, mostly too low, and misses). Without Au and Ag r²SCAN+rVV10's error is 32%, which would miss. The 31 on bare oxides and graphite were 18% off, which passes (rev-vdW-DF2 was 29% off, and misses). The 20 prefactors of desorption were 1.5 decades off, mostly too high, which only just passes, but is no better than guessing one value for all. The 16 free-energy barriers to a first reaction on metals were 26% off, mostly too low, which misses (rev-vdW-DF2 was 26% off, mostly too low, and misses). The 14 free-energy barriers to a layer's decomposition on metals were 51% off, mostly too high, which misses, and is no better than guessing one value for all (rev-vdW-DF2 was 50% off, and misses). The worst was four times too high, in a perfect layer that left its fragments no free site, and 3 more layers gave no value. The 10 chances that a precursor reacts at a collision were 4.2 decades off, too high in 8, which misses, and is no better than guessing one value for all (rev-vdW-DF2 was 4.0 decades off, too high in 8, and misses). About half of those references are our estimates from the dose that saturates a face, whereas the calculation is for its best site. The 12 chances that H₂ or CH₄ reacts at a collision with a metal were 1.6 decades off, too high in 12, which passes (rev-vdW-DF2 was 1.0 decades off, too high in 10, and passes). The 43 full layers' densities were 27% off, which misses. On metals the outcome was right for 42 of 43 molecules that react on heating, and 18 of 27 that leave whole, which misses. Another 5 of its slowest cases hadn't ended. No rate was checked for a precursor of Mo, Ru or Hf, on a native oxide, or for any precursor on a layer. These are calculated steps on ideal slabs, and no forecast of whether or where a film grows, even where the methods agree. A rule that we built on such steps called 22 of 50 published cases of selective deposition rightly (44%), where always saying “no selectivity” gets 25."], "members": [{"member": "H₂ [hydrogen]", "note": "C₂H₅S* + H₂ → EtSH + H*. A stretch of its way has no located saddle, and a higher one may lie there. In r²SCAN+rVV10 its products lie 0.21 eV above that top, which can matter more to its rate. Its cell is the wider one. ", "r²SCAN+rVV10": 0.98, "rev-vdW-DF2": 1.0, "optB88-vdW": 1.04}]}, {"quantity": "the fastest reaction's barrier from the bound molecule, in eV", "methods_and_checks": ["Each member is the first loss from one small, full layer, of a molecule from its better-held half (or of the nearest pairs, for a disulfide). A molecule's going back as it came is left out of the losses by heat. Which sorts were searched depends on what lies near those molecules, such as a proton of the face's, so a difference between members may be their packings' doing. A lower path, or another reaction altogether, may exist. Plane-wave PAW DFT on slabs in the DFT code. Learned potentials proposed the structures, r²SCAN+rVV10 converged them, and any other method is a single point on those. Energies have no zero-point terms. The fastest of the searched reactions is taken for each member, by transition-state theory at 250 °C and 10 Pa, so its sort can change along the series. No rate can exceed the gas's collisions with a site. A star marks what is bound to the surface, and an amorphous face is one small patch, whose sites may not be typical. A product can fall back until its by-product leaves, or until a further step uses it up, which is assumed to take a second. An H atom that splits off an arriving molecule on a metal is assumed not to return. This method's transition states missed our check against measurements: r²SCAN+rVV10 put 18 of 19, mostly of small molecules on silicon and metals, lower against the gas than experiments do, and was off by 0.38 eV on average (76% of their mean size, or 3.7 decades in a rate at 250 °C), and rev-vdW-DF2 by 0.30 eV (59%). A second check judged r²SCAN+rVV10's mean errors by pass marks that we fixed beforehand. Its measurements are mostly of small molecules, and its desorptions mostly of weakly bound ones, near 200 K. The 55 free-energy barriers to desorption from metals were 22% off, mostly too high, which passes, but is no better than guessing one value for all (rev-vdW-DF2 was 30% off, mostly too low, and misses). Without Au and Ag r²SCAN+rVV10's error is 32%, which would miss. The 31 on bare oxides and graphite were 18% off, which passes (rev-vdW-DF2 was 29% off, and misses). The 20 prefactors of desorption were 1.5 decades off, mostly too high, which only just passes, but is no better than guessing one value for all. The 16 free-energy barriers to a first reaction on metals were 26% off, mostly too low, which misses (rev-vdW-DF2 was 26% off, mostly too low, and misses). The 14 free-energy barriers to a layer's decomposition on metals were 51% off, mostly too high, which misses, and is no better than guessing one value for all (rev-vdW-DF2 was 50% off, and misses). The worst was four times too high, in a perfect layer that left its fragments no free site, and 3 more layers gave no value. The 10 chances that a precursor reacts at a collision were 4.2 decades off, too high in 8, which misses, and is no better than guessing one value for all (rev-vdW-DF2 was 4.0 decades off, too high in 8, and misses). About half of those references are our estimates from the dose that saturates a face, whereas the calculation is for its best site. The 12 chances that H₂ or CH₄ reacts at a collision with a metal were 1.6 decades off, too high in 12, which passes (rev-vdW-DF2 was 1.0 decades off, too high in 10, and passes). The 43 full layers' densities were 27% off, which misses. On metals the outcome was right for 42 of 43 molecules that react on heating, and 18 of 27 that leave whole, which misses. Another 5 of its slowest cases hadn't ended. No rate was checked for a precursor of Mo, Ru or Hf, on a native oxide, or for any precursor on a layer. These are calculated steps on ideal slabs, and no forecast of whether or where a film grows, even where the methods agree. A rule that we built on such steps called 22 of 50 published cases of selective deposition rightly (44%), where always saying “no selectivity” gets 25."], "members": [{"member": "H₂ [hydrogen]", "note": "C₂H₅S* + H₂ → EtSH + H*. A stretch of its way has no located saddle, and a higher one may lie there. In r²SCAN+rVV10 its products lie 0.21 eV above that top, which can matter more to its rate. Its cell is the wider one. ", "r²SCAN+rVV10": 1.01, "rev-vdW-DF2": 1.03, "optB88-vdW": 1.09}]}, {"quantity": "the fastest reaction's effective free-energy barrier G at 250 °C and 10 Pa, in eV, such that its rate for a site is (kT/h) exp(−G/kT)", "methods_and_checks": ["Each member is the first loss from one small, full layer, of a molecule from its better-held half (or of the nearest pairs, for a disulfide). A molecule's going back as it came is left out of the losses by heat. Which sorts were searched depends on what lies near those molecules, such as a proton of the face's, so a difference between members may be their packings' doing. A lower path, or another reaction altogether, may exist. Plane-wave PAW DFT on slabs in the DFT code. Learned potentials proposed the structures, r²SCAN+rVV10 converged them, and any other method is a single point on those. Energies have no zero-point terms. The fastest of the searched reactions is taken for each member, by transition-state theory at 250 °C and 10 Pa, so its sort can change along the series. No rate can exceed the gas's collisions with a site. A star marks what is bound to the surface, and an amorphous face is one small patch, whose sites may not be typical. A product can fall back until its by-product leaves, or until a further step uses it up, which is assumed to take a second. An H atom that splits off an arriving molecule on a metal is assumed not to return. This method's transition states missed our check against measurements: r²SCAN+rVV10 put 18 of 19, mostly of small molecules on silicon and metals, lower against the gas than experiments do, and was off by 0.38 eV on average (76% of their mean size, or 3.7 decades in a rate at 250 °C), and rev-vdW-DF2 by 0.30 eV (59%). A second check judged r²SCAN+rVV10's mean errors by pass marks that we fixed beforehand. Its measurements are mostly of small molecules, and its desorptions mostly of weakly bound ones, near 200 K. The 55 free-energy barriers to desorption from metals were 22% off, mostly too high, which passes, but is no better than guessing one value for all (rev-vdW-DF2 was 30% off, mostly too low, and misses). Without Au and Ag r²SCAN+rVV10's error is 32%, which would miss. The 31 on bare oxides and graphite were 18% off, which passes (rev-vdW-DF2 was 29% off, and misses). The 20 prefactors of desorption were 1.5 decades off, mostly too high, which only just passes, but is no better than guessing one value for all. The 16 free-energy barriers to a first reaction on metals were 26% off, mostly too low, which misses (rev-vdW-DF2 was 26% off, mostly too low, and misses). The 14 free-energy barriers to a layer's decomposition on metals were 51% off, mostly too high, which misses, and is no better than guessing one value for all (rev-vdW-DF2 was 50% off, and misses). The worst was four times too high, in a perfect layer that left its fragments no free site, and 3 more layers gave no value. The 10 chances that a precursor reacts at a collision were 4.2 decades off, too high in 8, which misses, and is no better than guessing one value for all (rev-vdW-DF2 was 4.0 decades off, too high in 8, and misses). About half of those references are our estimates from the dose that saturates a face, whereas the calculation is for its best site. The 12 chances that H₂ or CH₄ reacts at a collision with a metal were 1.6 decades off, too high in 12, which passes (rev-vdW-DF2 was 1.0 decades off, too high in 10, and passes). The 43 full layers' densities were 27% off, which misses. On metals the outcome was right for 42 of 43 molecules that react on heating, and 18 of 27 that leave whole, which misses. Another 5 of its slowest cases hadn't ended. No rate was checked for a precursor of Mo, Ru or Hf, on a native oxide, or for any precursor on a layer. These are calculated steps on ideal slabs, and no forecast of whether or where a film grows, even where the methods agree. A rule that we built on such steps called 22 of 50 published cases of selective deposition rightly (44%), where always saying “no selectivity” gets 25."], "members": [{"member": "H₂ [hydrogen]", "note": "C₂H₅S* + H₂ → EtSH + H*. A stretch of its way has no located saddle, and a higher one may lie there. In r²SCAN+rVV10 its products lie 0.21 eV above that top, which can matter more to its rate. In r²SCAN+rVV10 that rate is 10^-6.2 s⁻¹. Its cell is the wider one. ", "r²SCAN+rVV10": 2.0, "rev-vdW-DF2": 2.02, "optB88-vdW": 2.06}]}]}